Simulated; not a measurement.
{"formula": "CuZn2InS4", "space_group": "I-42m", "property": "point defect", "of": {"defect": "In vacancy"}, "method": {"name": "r²SCAN supercell at one k-point, searched from several starting structures in PBEsol, corrected for its size, and set against HSE06's band edges", "program": "VASP 6.6.1, with our DFT code for the band edges and the permittivity, and pydefect 0.10.1 for the correction"}, "notes": ["Charges from +3 to −3 were calculated, in a supercell of 48 atoms whose images lie 10.2 Å apart. There, at one mean-value k-point, away from Γ, VASP relaxed 33 defect structures with PBEsol, and then, with r²SCAN, the best at each charge that the defect held. A relaxation stops, often at its first step in the second functional, once it is predicted to gain under 4 meV more in the first or 8 meV in the second, and that gain is counted. One that runs out of steps may have up to 50 meV left. The size correction (after Kumagai and Oba) uses a static permittivity of 9.5 to 9.8 by axis.", "At a charge of −1 or above, the vacancy's holes can bond the anions around it in many ways. So further starting structures brought those anions together, or moved one towards the empty site. The most promising new structures, if any, were also relaxed in r²SCAN, and count where it finds them clearly lower. A still lower one isn't ruled out.", "The remaining notes are on the crystal's structure and ground state.", "r²SCAN puts Cu's and Ag's filled d levels too high, so such a compound's gap is typically 0.6 to 1.1 eV too narrow, and can close."], "caution": "Some of these results are doubtful; see the notes after them.", "structure": {"cell": {"a": 5.454, "c": 10.958}, "sites": [["Cu", "2a", 0, 0, 0], ["Zn", "4d", 0, 0.5, 0.25], ["In", "2b", 0, 0, 0.5], ["S", "8i", 0.2362, 0.2362, 0.1286]], "relaxed_in": "r²SCAN", "starting_structure": "a calculated one from the Materials Project"}, "values": {"host_band_gap_eV": 2.04, "stable_charges": null, "transition_levels": [{"charges": "+2/+1", "above_valence_band_eV": null, "below_conduction_band_eV": null}, {"charges": "+1/0", "above_valence_band_eV": null, "below_conduction_band_eV": null}, {"charges": "0/-1", "above_valence_band_eV": 0.32, "below_conduction_band_eV": 1.72}, {"charges": "-1/-2", "above_valence_band_eV": 1.25, "below_conduction_band_eV": 0.79}, {"charges": "-2/-3", "above_valence_band_eV": 1.74, "below_conduction_band_eV": 0.3}], "formation_energy_with_fermi_level_at_valence_band_top_eV": {"+3": 2.69, "+2": 2.3, "+1": null, "0": 2.61, "-1": 2.93, "-2": 4.19, "-3": 5.93}, "formation_energy_with_fermi_level_in_mid_gap_eV": 1.91, "growth_for_these_energies": {"favours_the_defect": "most", "chemical_potentials_from_elements_at_0_K_eV": {"In": -1.86}, "in_equilibrium_with": ["solid CuInS₂ from the Materials Project", "solid Cu₂InS₃ from Alexandria", "solid CuIn₅S₈ from the Materials Project"]}, "opposite_growth": {"chemical_potentials_from_elements_at_0_K_eV": {"In": -0.25}, "in_equilibrium_with": ["elemental Cu", "solid CuInS₂ from the Materials Project", "solid InS from the Materials Project"], "adds_to_formation_energy_eV": 1.62}, "unpaired_electrons": {"+2": 1, "+1": 0, "0": 1, "-1": 2, "-2": 1, "-3": 0}, "capture_of_a_carrier": {"charge_before": -2, "captures": "hole", "zero_phonon_line_eV": 1.25, "relaxation_energy_eV": 0.1, "mean_phonon_energy_meV": null, "huang_rhys_factor": null, "classical_barrier_to_nonradiative_capture_eV": null, "emission_peak_if_radiative_eV": 1.15, "emission_width_at_300_K_eV": 0.17}}, "ground_state": {"method": "r²SCAN", "program": "our DFT code", "energy_above_hull_meV_per_atom": 5, "magnetic_order": "none"}, "notes_on_the_results": {"notes": ["Aligned by the mean electrostatic potential, HSE06's valence-band top lies 0.67 eV below r²SCAN's, and its conduction-band bottom 0.16 eV above r²SCAN's, whose gap is 1.21 eV with the supercell's settings. Unless it is said below, a deep level stays put while those edges move, so its depth changes by that edge's shift.", "At a charge of −3, its 4 nearest S (at first 2.48 Å away) move about 0.15 Å inwards. At a charge of −2, with one unpaired electron and 71% of the atoms' spin on four Cu and two S, its 4 nearest S (at first 2.48 Å away) move about 0.1 Å inwards. At a charge of −1, with two unpaired electrons and 80% of the atoms' spin on four Cu and four S, its 4 nearest S (at first 2.48 Å away) move about 0.1 Å inwards. At a charge of 0, with one unpaired electron and 78% of the atoms' spin on two Cu and two S, one S atom nearby moves 1.0 Å towards the site, and then has 1 S at 2.13 Å and 2 Zn at 2.38 Å, while one other S atom moves 0.9 Å towards the site. At a charge of +2, with one unpaired electron and 74% of the atoms' spin on two S and one Cu, one S atom nearby moves 2.4 Å, into the empty site, and then has 2 S at 2.13 Å.", "At a charge of +1 it or the atoms near it can rearrange, but the best such structure that was found misses being stable by 0.34 eV where it comes nearest: one S atom nearby moves 3.0 Å, into the empty site, and then has 3 S at 2.26 to 2.66 Å.", "These energies put the crystal 5 meV per atom above its competing phases of other formulas, which is within the functional's error, so it is taken as level with them, which narrows the chemical potentials' range or fixes them.", "At a charge of −2 the defect can capture a hole from the valence-band top, which frees 1.25 eV. The atoms then move, by 0.9 amu^½ Å in mass-weighted distance, and give 0.10 eV to phonons, so the emission peaks at 1.15 eV. Of that relaxation, 0.07 eV is the correction for the cell's size, mostly for the ions' polarisation beyond it. The motion and its forces are only those within the cell. They relax too little within the cell for the phonons' energy to be told from noise, but by a classical estimate the band is 0.17 eV wide at half its height at 300 K. As it came, that energy is 31 meV, for a Huang–Rhys factor of 3.2, which is only for information. The two states' parabolas cross 3.3 eV up, which is the classical barrier to capture without light. Any error in HSE06's gap passes into these energies. With so little relaxation the barrier can't be told from noise either. In our tests in GaN, this method's emission peaks were 0.15 to 0.9 eV too low.", "The closed shell at a charge of +1 came out unstable beside a stable open one, from whose structure it wasn't started. So a lower form or spin of it may have been missed, and its energy and levels aren't settled. With the Fermi level at the conduction-band bottom, Zn on In's site and a distant vacancy of Zn together cost 1.7 eV less, so there this vacancy may turn into such a pair.", "These numbers aren't settled, and are only for information. The charges that came out stable are +2, 0, −1, −2 and −3. With the Fermi level at the valence-band top, the formation energy came out at 2.79 eV at a charge of +1. Counted from the valence-band top, the runs put the level (+2/0) at 0.15 eV.", "With the Fermi level less than 0.07 eV below the conduction-band bottom its energy is below zero, so it would form until it had pushed the Fermi level back.", "At a charge of +3, where it isn't stable, the last carriers may be the band's own, which only so small a cell holds near the defect. The size correction reaches 2.9 eV, so the energy at a charge of −2 and −3 is less sure. The level (0/−1) lies inside r²SCAN's own valence band, and would leave the gap if it moved with that edge to HSE06's. The depth of the level (−2/−3) is nearly all the valence-band top's move to HSE06's and the size correction, so it may in truth be shallow. Each charge's spin was chosen at a k-point that splits degenerate levels, and in PBEsol unless another came close there, so a higher one may be the true one. Only the nearest neighbours are listed, so longer bonds may be left out."], "on_the_method": {"known_error": "This sort of defect wasn't checked systematically, but donors' levels deeper than 0.1 eV were 0.4 eV from measured ones on average, and anion vacancies' 0.6 eV; formation energies were 0.5 eV off for Schottky and Frenkel pairs, nearly all in halides, and a like calculation of neutral oxygen vacancies was 0.8 eV off."}}, "run_times": {"this_property": ["Our DFT code, r²SCAN single point (8 atoms, 75 k-points): 5 s on 4 vCPUs (Intel Xeon 6975P-C).", "Our DFT code, HSE06 single point (8 atoms, 5×5×5 k-mesh): 33 s on 16 vCPUs (AMD EPYC).", "Our DFT code, r²SCAN single point with band energies (8 atoms, 147 k-points, bands at 4 k-points): 5 s on 4 vCPUs (Intel Xeon 6975P-C).", "Our DFT code, r²SCAN DFPT Γ-point phonons, permittivity and Born charges with their ground state (8 atoms, 147 k-points, further k-points of its own for the field's response): 79 s on 4 vCPUs (Intel Xeon 6975P-C).", "pydefect, finite-size charge corrections, 49 runs: 2 to 4 s each on 4 vCPUs, summing to 1.7 min.", "Its runs, timed or not, include those on the perfect crystal, and any on an element, but not those behind its hull of competing phases."]}}